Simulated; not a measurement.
{"formula": "Fe4CoPtSi2", "space_group": "P-4m2", "property": "plasma frequency and Fermi velocity", "method": {"name": "r²SCAN", "program": "The DFT code and BoltzTraP2 26.3.1", "known_error": "In our tests on 28 metals, its plasma frequencies missed the measured ones by 13% in the median and were mostly too high, most of all in the magnets Fe and FeSn, at 1.7 and 2.6 times the measured."}, "notes": ["BoltzTraP2 interpolated the bands from 1305 irreducible k-points. The sums over the Fermi surface are at 300 K, without spin–orbit coupling. The plasma frequency is Drude's, unscreened. All electrons are taken to have one mean free path λ, which isn't calculated. Correlations that make electrons heavier are left out.", "These are the figures of the magnetic order that is given, and can change much with that order.", "The remaining notes are on the crystal's structure and ground state.", "r²SCAN puts the magnetic metals Cr, Fe and Co too low in energy beside many of their compounds, so one that has been made can seem unstable, most of all where that element is among its competing phases.", "r²SCAN can give a metal moments that are too large, or that the real one lacks, and can choose the wrong order."], "values": {"plasma_frequency_eV": 5.12, "rms_fermi_velocity_1e5_m_per_s": 7.66, "resistivity_times_mean_free_path_1e-16_ohm_m2": 15.0, "lowest_plasma_frequency_eV": 5.0, "highest_plasma_frequency_eV": 5.17, "resistivity_times_mean_free_path_along_best_axis_1e-16_ohm_m2": 14.5, "resistivity_times_mean_free_path_along_worst_axis_1e-16_ohm_m2": 15.9, "spin_polarisation_of_current_percent": 100}, "structure": {"cell": {"a": 4.036, "c": 5.763}, "sites": [["Fe", "1a", 0, 0, 0], ["Fe", "1c", 0.5, 0.5, 0.5], ["Fe", "2g", 0, 0.5, 0.2309], ["Co", "1b", 0.5, 0.5, 0], ["Pt", "1d", 0, 0, 0.5], ["Si", "2g", 0, 0.5, 0.762]], "relaxed_in": "r²SCAN", "starting_structure": "a calculated one from the Open Quantum Materials Database"}, "ground_state": {"method": "r²SCAN", "program": "dft", "energy_above_hull_meV_per_atom": 37, "magnetic_order": "ferromagnetic"}, "notes_on_the_results": {"notes": ["The plasma frequency is 5.17 eV in the ab plane and 5.00 along c, with a root mean square of 5.12.", "The resistivity times λ is 14.5 × 10⁻¹⁶ Ω m² in the ab plane and 15.9 along c, with a harmonic mean of 15.0.", "The mean plasma frequency is 5.11 eV for the majority spin and 0.13 eV for the minority spin, which add in squares. In these sums the two spins have 0.19 and 0.01 states per eV and atom, with root-mean-square velocities of 7.81 and 0.98 × 10⁵ m/s. With one relaxation time, the current's spin polarisation is 100%, in favour of the majority spin."]}, "run_times": {"this_property": ["r²SCAN single point with band energies, 9 runs (8 atoms, 864 k-points, spin-polarised): from 22 s (bands at 90 k-points) to 65 s (bands at 320 k-points) on 16 vCPUs (Intel Xeon), summing to 6.4 min.", "BoltzTraP2, band interpolation and Boltzmann transport, 4 runs (8 atoms, 12 bands): from 14 s (486 irreducible k-points) to 23 s (1,305 irreducible k-points) on 4 vCPUs (AMD EPYC), summing to 78 s.", "Together these used 1.8 vCPU-hours."]}}